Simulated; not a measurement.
{"formula": "KAgPuCl6", "space_group": "P-31c", "property": "magnetic ground state among collinear orders", "method": {"name": "r²SCAN+rVV10", "program": "dft", "known_error": "On compounds of Ce, Yb and the actinides in our tests, it told rightly whether a magnet has a net moment or is an antiferromagnet in 29 of 41, and gave moments to 30 of 43 that have no magnetic order."}, "notes": ["The moments are spins alone, and a site's is that within a sphere whose radius is about 0.4 of its atom's shortest bond.", "The values with spin–orbit coupling rest on a further run, with no atom moved and the spins started along c. All the others leave it out. A small change in an actinide's spin doesn't show that the coupling matters little.", "A partly filled 5f shell has several states in r²SCAN, and a calculation can end in one that is up to 0.1 eV per atom above the lowest, with another gap and another ranking of the magnetic orders.", "The moments on plutonium are the spins alone, without the orbital moment, which opposes the spin and is usually as large or larger. The real moments on plutonium, and their order, may be quite different, or they may vanish.", "r²SCAN puts the filled 5f levels of plutonium too high and the empty ones too low, so the real gap may be much wider than r²SCAN's, as it was by 1.5 to 2 eV in our tests of three dioxides."], "caution": "Some of these results are doubtful; see the notes after them.", "values": {"magnetic_order": "antiferromagnetic", "kind_of_order_is_decided_in_this_method": false, "net_moment_μB_per_formula_unit": 0.0, "site_moments_μB": {"Pu": [3.88, -3.88]}, "with_spin_orbit": {"sizes_of_spin_moments_μB": {"Pu": 3.68}}, "without_it_on_the_same_k_points": {"sizes_of_spin_moments_μB": {"Pu": 3.88}}, "list_of_orders_from_another_structure_or_filling": [{"order": "the ground state's order (spins opposed in 2/3 of the Pu–Pu pairs at 6.86 Å and 1/3 at 7.72 Å)", "energy_meV_per_magnetic_atom": -208}, {"order": "spins opposed in 2/3 of the Pu–Pu pairs at 6.86 Å and 2/3 at 7.72 Å", "energy_meV_per_magnetic_atom": -208}, {"order": "spins opposed in 2/3 of the Pu–Pu pairs at 6.86 Å and half at 7.72 Å", "energy_meV_per_magnetic_atom": -205}, {"order": "spins opposed in none of the Pu–Pu pairs at 6.86 Å and all at 7.72 Å", "energy_meV_per_magnetic_atom": 0.0}, {"order": "parallel spins", "energy_meV_per_magnetic_atom": 0}]}, "structure": {"cell": {"a": 6.869, "c": 13.228}, "sites": [["K", "2b", 0, 0, 0], ["Ag", "2c", "1/3", "2/3", 0.25], ["Pu", "2d", "2/3", "1/3", 0.25], ["Cl", "12i", 0.0132, 0.3682, 0.6355]], "relaxed_in": "r²SCAN+rVV10", "starting_structure": "a calculated one from the Alexandria database"}, "ground_state": {"method": "r²SCAN+rVV10", "program": "dft", "energy_above_hull_meV_per_atom": 25}, "notes_on_the_results": {"notes": ["By their coarse meshes of k-points, the list's energies can be several meV off.", "The runs in the list of orders had another structure, spin state or filling of the orbitals than the ground state, so their energies don't measure the coupling of its spins.", "Spins are opposed in 2/3 of the Pu–Pu pairs at 6.87 Å and in 1/3 at 7.71 Å. The spins form (100) layers 2.0 to 4.0 Å apart, two up and two down. With its spins parallel, the net moment is 4.00 μB per formula unit, which counts the spin outside the spheres too.", "This is the lowest state found from six collinear starts. The list's distances and energies, per Pu, are from rougher runs with fewer k-points, on the structure relaxed from parallel spins. With the two compared states relaxed and with the full k-points, this state lies 211 meV per Pu below parallel spins. The list leaves out further states, from 0.0 up.", "In its magnetic order, a distortion strains the crystal by up to 1.1% and shifts atoms by up to 0.04 Å, which is averaged out in the structure that is given.", "The ground state's band edges weren't searched for again with spin–orbit coupling, so its gap with that may be too wide.", "Its orders lie further apart than couplings of spins could put them, mostly by their fillings of the 5f orbitals, so the order is in doubt."]}}